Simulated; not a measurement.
{"formula": "Rh2CrGe", "space_group": "Fm-3m", "property": "plasma frequency and Fermi velocity", "method": {"name": "r²SCAN", "program": "The DFT code and BoltzTraP2 26.3.1", "known_error": "In our tests on 28 metals, its plasma frequencies missed the measured ones by 13% in the median and were mostly too high, most of all in the magnets Fe and FeSn, at 1.7 and 2.6 times the measured."}, "notes": ["BoltzTraP2 interpolated the bands from 752 irreducible k-points. The sums over the Fermi surface are at 300 K, without spin–orbit coupling. The plasma frequency is Drude's, unscreened. All electrons are taken to have one mean free path λ, which isn't calculated. Correlations that make electrons heavier are left out.", "These are the figures of the magnetic order that is given, and can change much with that order.", "The remaining notes are on the crystal's structure and ground state.", "r²SCAN puts the magnetic metals Cr, Fe and Co too low in energy beside many of their compounds, so one that has been made can seem unstable, most of all where that element is among its competing phases.", "r²SCAN can give a metal moments that are too large, or that the real one lacks, and can choose the wrong order."], "structure": {"cell": {"a": 6.035}, "sites": [["Rh", "8c", 0.25, 0.25, 0.25], ["Cr", "4a", 0, 0, 0], ["Ge", "4b", 0.5, 0.5, 0.5]], "relaxed_in": "r²SCAN", "starting_structure": "a guess, made by putting other elements into another crystal's structure, and relaxing or resizing it with learned potentials"}, "values": {"plasma_frequency_eV": 3.08, "rms_fermi_velocity_1e5_m_per_s": 3.26, "resistivity_times_mean_free_path_1e-16_ohm_m2": 18.7, "spin_polarisation_of_current_percent": 60}, "ground_state": {"method": "r²SCAN", "program": "dft", "energy_above_hull_meV_per_atom": 58, "magnetic_order": "ferromagnetic"}, "notes_on_the_results": {"notes": ["The mean plasma frequency is 2.76 eV for the majority spin and 1.37 eV for the minority spin, which add in squares. In these sums the two spins have 0.45 and 0.02 states per eV and atom, with root-mean-square velocities of 2.98 and 7.17 × 10⁵ m/s. With one relaxation time, the current's spin polarisation is 60%, in favour of the majority spin.", "The remaining notes are on the crystal's structure and ground state.", "The crystal lies 58 meV per atom above another structure of this formula, one built by analogy with a form of Rh₂CrSn, in space group I4/mmm."]}, "run_times": {"this_property": ["r²SCAN single point with band energies, 6 runs (4 atoms, 16×16×16 k-mesh, spin-polarised): from 25 s (bands at 120 k-points) to 63 s (bands at 320 k-points) on 4 vCPUs (Intel Xeon), summing to 3.4 min.", "r²SCAN single point with band energies (4 atoms, 16×16×16 k-mesh, bands at 752 k-points, spin-polarised): 14 s on 16 vCPUs (Intel Xeon).", "BoltzTraP2, band interpolation and Boltzmann transport, 4 runs (4 atoms, 9 bands): from 7 s (56 irreducible k-points) to 13 s (752 irreducible k-points) on 4 vCPUs (AMD EPYC), summing to 36 s.", "Together these used 20 vCPU-minutes."]}}